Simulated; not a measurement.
{"formula": "CsTl2ScCl6", "space_group": "R-3", "property": "effective masses", "method": {"name": "r²SCAN+rVV10 without spin–orbit coupling or phonons, as the bare bands' conductivity masses, averaged over each edge's carriers at 300 K", "program": "The DFT code and BoltzTraP2 26.3.1"}, "notes": ["A carrier's mass is the harmonic mean over directions.", "The distance to the next band is the least at one k-point, among the states within 0.1 eV of the edge.", "Spin–orbit coupling on its heavy atoms can change the masses markedly.", "Coordinates of k are in the reciprocal axes of the conventional cell.", "The remaining notes are on the crystal's structure and ground state.", "The gap of a halide in r²SCAN+rVV10 is typically 25 to 35% too narrow, by our tests.", "With spin–orbit coupling a gap in r²SCAN+rVV10 is usually too narrow, so it needn't be nearer the real one than the gap without."], "caution": "Some of these results are doubtful; see the notes after them.", "values": {"electron_mass_mₑ": 4.2, "electron_masses_by_direction_mₑ": {"in the ab plane": 4.6, "along c": 3.6}, "electron_density_of_states_mass_mₑ": 6.5, "effective_density_of_conduction_states_at_300_K_per_cm3": 4.2e+20, "conduction_bottom_at": "Γ", "distance_to_the_next_conduction_band_eV": 0.0, "hole_mass_mₑ": 2.6, "hole_masses_by_direction_mₑ": {"in the ab plane": 1.9, "along c": 7.7}, "hole_density_of_states_mass_mₑ": 2.6, "effective_density_of_valence_states_at_300_K_per_cm3": 1.1e+20, "valence_top_at": "zone-boundary point k = (0, 0, 1.5)", "distance_to_the_next_valence_band_eV": 0.19}, "structure": {"cell": {"a": 8.195, "c": 16.807}, "sites": [["Cs", "3a", 0, 0, 0], ["Tl", "6c", 0, 0, 0.2685], ["Sc", "3b", 0, 0, 0.5], ["Cl", "18f", 0.0153, 0.2537, 0.5866]], "relaxed_in": "r²SCAN+rVV10", "starting_structure": "a calculated one from the Alexandria database"}, "ground_state": {"method": "r²SCAN+rVV10", "program": "dft", "energy_above_hull_meV_per_atom": 59, "magnetic_order": "none"}, "notes_on_the_results": {"notes": ["Two bands meet at the conduction bottom, to within 5 meV.", "HSE06 puts the conduction bottom at zone-boundary point k = (0, 0, 1.5), so the electrons' masses may differ from these.", "The remaining notes are on the crystal's structure and ground state.", "The crystal's relaxation moved far from the starting structure.", "The crystal's relaxation began in space group R3 with 10 atoms in the primitive cell, and ended within 0.03 Å of the higher symmetry of space group R-3."], "on_the_method": {"known_error": "We have no test on bands as narrow as its electrons', whose masses depend strongly on the functional, and whose real carriers often hop as small polarons."}}, "run_times": {"this_property": ["r²SCAN+rVV10 single point with band energies (10 atoms, 50 k-points, bands at 30 k-points): 30 s on 4 vCPUs (Intel Xeon).", "r²SCAN+rVV10 single point with band energies, 4 runs (10 atoms, 50 k-points): from 7 s (bands at 124 k-points) to 29 s (bands at 320 k-points) on 16 vCPUs, summing to 70 s.", "BoltzTraP2, band interpolation and Boltzmann transport (10 atoms, 5 bands, 345 irreducible k-points): 6 s on 4 vCPUs (AMD EPYC).", "Together these used 21 vCPU-minutes."]}}